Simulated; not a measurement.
{"formula": "InP", "space_group": "F-43m", "property": "point defect", "of": {"defect": "Sn on P's site"}, "method": {"name": "r²SCAN+rVV10 supercell at one k-point, searched from several starting structures in PBEsol, corrected for its size, and set against HSE06's band edges, with the energies of the states that are stable or nearly so from a larger supercell of 128 atoms", "program": "VASP 6.6.1, with our DFT code for the band edges and the permittivity, and pydefect 0.10.1 for the correction", "known_error": "This sort of defect wasn't checked systematically, but donors' levels deeper than 0.1 eV were 0.4 eV from measured ones on average, and anion vacancies' 0.6 eV; formation energies were 0.5 eV off for Schottky and Frenkel pairs, nearly all in halides, and a like calculation of neutral oxygen vacancies was 0.8 eV off; those tests had no larger supercell."}, "notes": ["Charges from +3 to −1 were calculated, in a supercell of 54 atoms whose images lie 12.5 Å apart. There, at one mean-value k-point, away from Γ, VASP relaxed 15 defect structures with PBEsol, and then, with r²SCAN+rVV10, the best at each charge that the defect held. A relaxation stops, often at its first step in the second functional, once it is predicted to gain under 4 meV more in the first or 8 meV in the second, and that gain is counted. One that runs out of steps may have up to 50 meV left. The size correction (after Kumagai and Oba) uses a static permittivity of 12.5.", "Each charge's spin was chosen at a k-point that splits degenerate levels, and in PBEsol unless another came close there, so a higher one may be the true one. Only the nearest neighbours are listed, so longer bonds may be left out."], "caution": "Some of these results are doubtful; see the notes after them.", "values": {"host_band_gap_eV": 1.42, "stable_charges": [1, 0, -1], "transition_levels": [{"charges": "+1/0", "above_valence_band_eV": 0.27, "below_conduction_band_eV": 1.14}, {"charges": "0/-1", "above_valence_band_eV": 0.68, "below_conduction_band_eV": 0.73}], "formation_energy_with_fermi_level_at_valence_band_top_eV": {"+1": 1.13, "0": 1.41, "-1": 2.09}, "formation_energy_with_fermi_level_in_mid_gap_eV": 1.38, "growth_for_these_energies": {"favours_the_defect": "most", "chemical_potentials_from_elements_at_0_K_eV": {"Sn": 0.0, "P": -0.7}, "in_equilibrium_with": ["elemental In", "elemental Sn"]}, "unpaired_electrons": {"+1": null, "0": 1, "-1": 0}, "capture_of_a_carrier": {"charge_before": 0, "captures": "electron", "zero_phonon_line_eV": 0.73, "relaxation_energy_eV": 0.23, "mean_phonon_energy_meV": 24, "huang_rhys_factor": 9.9, "classical_barrier_to_nonradiative_capture_eV": 0.27, "emission_peak_if_radiative_eV": 0.5, "emission_width_at_300_K_eV": 0.27}}, "structure": {"cell": {"a": 5.886}, "sites": [["In", "4a", 0, 0, 0], ["P", "4c", 0.25, 0.25, 0.25]], "relaxed_in": "r²SCAN+rVV10", "starting_structure": "a measured one from the Crystallography Open Database"}, "ground_state": {"method": "r²SCAN+rVV10", "program": "our DFT code", "energy_above_hull_meV_per_atom": 0, "magnetic_order": "none"}, "notes_on_the_results": {"notes": ["Aligned by the mean electrostatic potential, HSE06's valence-band top lies 0.23 eV below r²SCAN+rVV10's, and its conduction-band bottom 0.12 eV above r²SCAN+rVV10's, whose gap is 1.06 eV with the supercell's settings. Unless it is said below, a deep level stays put while those edges move, so its depth changes by that edge's shift.", "With r²SCAN+rVV10, VASP also relaxed the states that are stable or nearly so in a larger supercell, of 128 atoms whose images lie 16.6 Å apart, and corrected them likewise. That changed their energies by +0.06 eV at +2, +0.10 eV at +1, +0.03 eV at 0, +0.05 eV at 0 with the hole trapped and −0.12 eV at −1. The results include those changes, while the structures, the relaxation that follows a capture and any other state's energy are the first cell's. Counting from the valence-band top, the first cell alone gave (+1/0) at 0.35 eV; (0/−1) at 0.83 eV. A still larger cell might move (0/−1) by up to as much again, either way.", "At a charge of −1, it has 4 In at 2.67 Å, where P had 4 In at 2.55 Å. At a charge of 0, with one unpaired electron and 31% of the atoms' spin on one Sn, it has 4 In at 2.69 to 2.76 Å, where P had 4 In at 2.55 Å. At a charge of +1, it has 4 In at 2.70 to 2.82 Å, where P had 4 In at 2.55 Å.", "At a charge of 0 the defect can capture an electron from the conduction-band bottom, which frees 0.73 eV. The atoms then move, by 2.1 amu^½ Å in mass-weighted distance, and give 0.23 eV to phonons, so the emission peaks at 0.50 eV. Of that relaxation, 0.05 eV is the correction for the cell's size, mostly for the ions' polarisation beyond it. The motion and its forces are only those within the cell. By the forces that set off that motion, the phonons' mean energy is 24 meV, and so the Huang–Rhys factor is 9.9. That makes the band 0.17 eV wide at half its height in the cold, and 0.27 eV at 300 K. The two states' parabolas cross 0.27 eV up, which is the classical barrier to capture without light. Any error in HSE06's gap passes into these energies. Stiff modes rule the phonons' mean energy, so the Huang–Rhys factor is a lower bound. In our tests in GaN, this method's emission peaks were 0.15 to 0.9 eV too low.", "The spin isn't settled, since in the first supercell, with two unpaired electrons the charge of +1 lies only about 0.06 eV higher than with none.", "These numbers aren't settled, and are only for information. With the Fermi level at the valence-band top, the formation energy came out at 1.49 eV at a charge of +3 and 1.34 eV at +2.", "The functionals r²SCAN+rVV10, HSE06 and DD-RSH-CAM agree that this defect can turn positive (a donor level) or negative (an acceptor level), and that it is stable at a charge of +1, 0 and −1. A level counts here however deep it is, and needn't dope the crystal. Further charges may be stable in DD-RSH-CAM. Of the levels that can be compared, (+1/0) differs most: r²SCAN+rVV10, HSE06 and DD-RSH-CAM put it 19%, 17% and 23% of the way up their gaps, and differ by 6% of the gap. These results aren't independent: each hybrid starts from r²SCAN+rVV10's structures and spins and tries no other charge, and r²SCAN+rVV10 takes HSE06's band edges.", "The remaining notes are on the crystal's structure and ground state.", "At its size, the gap in r²SCAN+rVV10 is typically 20 to 40% too narrow, by our tests, and can be under half the real one."]}, "run_times": {"this_property": ["Our DFT code, r²SCAN single point, 2 runs (2 atoms): 2 s (6×6×6 k-mesh) and 3 s (9×9×9 k-mesh) on 4 vCPUs (Intel Xeon).", "Our DFT code, r²SCAN single point with band energies, 3 runs (2 atoms): from 4 s (7×7×7 k-mesh, bands at 4 k-points) to 7 s (6×6×6 k-mesh, bands at 45 k-points) on 4 vCPUs, summing to 17 s.", "Our DFT code, HSE06 single point with band energies (2 atoms, 7×7×7 k-mesh, bands at 2 k-points): 11 s on 16 vCPUs (AMD EPYC).", "Our DFT code, r²SCAN DFPT Γ-point phonons, permittivity and Born charges with their ground state (2 atoms, 432 k-points, 2,000-point k-mesh for the density and further k-points of its own for the field's response): 14 s on 4 vCPUs (AMD EPYC).", "pydefect, finite-size charge corrections, 29 runs: 2 to 3 s each on 4 vCPUs (AMD EPYC), summing to 81 s.", "Its runs, timed or not, include those on the perfect crystal, and any on an element, but not those behind its hull of competing phases."]}}